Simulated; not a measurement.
{"formula": "FeCo2AuN", "space_group": "P4/mmm", "property": "magnetic ground state among collinear orders", "method": {"name": "r²SCAN", "program": "dft", "known_error": "On metals of V to Ni other than oxides and halides in our tests, it told rightly whether a magnet has a net moment or is an antiferromagnet in 82 of 96, made strong magnets' net moments 14% too large on average, and gave moments to 13 of 22 that have no magnetic order. Its competing phases and elements may have used any of our builds. Put on one zero, their energies agreed within 0.13 meV per atom in nine of ten, but about one magnetic run in fifty ended in another state."}, "notes": ["The moments are spins alone, and a site's is that within a sphere whose radius is about 0.4 of its atom's shortest bond.", "The values with spin–orbit coupling rest on a further run, with no atom moved and the spins started along c. All the others leave it out.", "Moments that are too large can reverse the polarisation's sign, as they do in iron.", "In our tests r²SCAN made most magnetic metals' net moments too large, a few by over half. A weak moment can be several times too large, and even a large one may not be real.", "r²SCAN puts the magnetic metals Cr, Fe and Co too low in energy beside many of their compounds, so this crystal's energy above the hull may be too high."], "caution": "Some of these results are doubtful; see the notes after them.", "values": {"magnetic_order": "ferromagnetic", "kind_of_order_is_decided_in_this_method": true, "net_moment_μB_per_formula_unit": 6.08, "magnetisation_T": 1.25, "site_moments_μB": {"Fe": 2.71, "Co": 1.54, "Au": 0.08, "N": 0.07}, "spin_polarisation_at_fermi_level_percent": -70, "with_spin_orbit": {"sizes_of_spin_moments_μB": {"Fe": 2.71, "Co": 1.54}, "net_spin_moment_μB_per_formula_unit": 6.1}, "without_it_on_the_same_k_points": {"sizes_of_spin_moments_μB": {"Fe": 2.71, "Co": 1.54}, "net_spin_moment_μB_per_formula_unit": 6.1}, "list_of_orders": [{"order": "parallel spins", "energy_meV_per_magnetic_atom": 0}, {"order": "spins opposed in none of the Co–Co pairs at 2.69 Å, half of the Co–Fe pairs at 2.73 Å, none of the bridged Co–Co pairs at 3.81 Å and all of the Fe–Fe pairs at 3.91 Å", "energy_meV_per_magnetic_atom": 60}, {"order": "spins opposed in 1/4 of the Co–Co pairs at 2.69 Å, 1/4 of the Co–Fe pairs at 2.73 Å, half of the bridged Co–Co pairs at 3.81 Å and half of the Fe–Fe pairs at 3.91 Å", "energy_meV_per_magnetic_atom": 70}, {"order": "Co opposed to Fe (spins opposed in none of the Co–Co pairs at 2.69 Å, all of the Co–Fe pairs at 2.73 Å, none of the bridged Co–Co pairs at 3.81 Å and none of the Fe–Fe pairs at 3.91 Å)", "energy_meV_per_magnetic_atom": 109}, {"order": "spins opposed in half of the Co–Co pairs at 2.69 Å, half of the Co–Fe pairs at 2.73 Å, all of the bridged Co–Co pairs at 3.81 Å and all of the Fe–Fe pairs at 3.91 Å", "energy_meV_per_magnetic_atom": 109}]}, "structure": {"cell": {"a": 3.811, "c": 3.91}, "sites": [["Fe", "1a", 0, 0, 0], ["Co", "2e", 0, 0.5, 0.5], ["Au", "1c", 0.5, 0.5, 0], ["N", "1b", 0, 0, 0.5]], "relaxed_in": "r²SCAN", "starting_structure": "a calculated one from the Alexandria database"}, "ground_state": {"method": "r²SCAN", "program": "dft", "energy_above_hull_meV_per_atom": 62}, "notes_on_the_results": {"notes": ["By their coarse meshes of k-points, the list's energies can be several meV off.", "The polarisation is averaged over about 0.1 eV, and is negative since it favours the minority spin.", "The pairs that N bridges at over 140° are Co–N–Co at 3.81 Å (180°); and Fe–N–Fe at 3.91 Å (180°).", "This is the lowest state found from 11 collinear starts. The list's distances and energies, per Fe or Co atom, are from rougher runs with fewer k-points, on the structure relaxed from parallel spins. With the two compared states relaxed and with the full k-points, the best other state lies 51 meV per Fe or Co atom higher. The list leaves out further states, from +88 up."]}}